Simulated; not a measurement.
{"material": "amorphous HfO₂", "defect": "holes trapped by the film itself, singly and as a closed-shell pair", "method": "These results are calculated by density functional theory, in the hybrid HSE06 unless a key names another functional. The film is modelled by 6 periodic cells, with no surface, which were chosen from 12 for a low energy and a wide gap. First the learned potential PET-MAD-S 1.6 quenched them from the melt at about 70 K/ps, with springs to keep hot anions from pairing. r²SCAN then aged each by keeping whichever of over 100 local disturbances lowered it, and r²SCAN+rVV10 relaxed it to zero stress. Plain r²SCAN then relaxed its atoms once more. Each site is one cell, with the deepest trap that was found in it at each charge. A pair can lie elsewhere than a single carrier, or switch several bonds, so U needn't be one trap's. Our plane-wave PAW DFT code relaxed each charge at fixed volume and spin, first in r²SCAN (500 eV) from distorted starts and from the neighbouring charges' structures, and then in HSE06 (450 eV) from the best of those, at Γ. Spin–orbit coupling and zero-point motion are left out. Charged cells have Kumagai and Oba's correction, and vertical levels that of Gake et al., both in our own code, with the film's dielectric constants from perturbation theory in r²SCAN, at Γ in one to three of its cells.", "known_error": "In our tests, mostly on vacancies, H and main-group guests in oxides and nitrides, a site's thermodynamic level in HSE06 moved by 0.05 eV in VASP at the same structures (root mean square), by 0.2 in a cell four times as large, and by 0.2 with 60% more starts, which moved a mean of six sites by 0.1. Most hardly moved, and a few by 1 eV or more. Those starts moved HSE06's vertical levels by 0.4 eV, and formation energies in both HSE06 and r²SCAN by 0.2, apart from two sites in Si₃N₄. Where we compared them, HSE06's gaps of such cells lay from about 1.5 eV under measured ones (SiO₂ and AlN) to about 1 over (Nb₂O₅), so whether a level near an edge is in a real film's gap isn't settled.", "check_against_measurements": "In HSE06, eleven vertical levels in amorphous oxides were 0.9 eV from measured absorption, photoemission and detrapping energies (root mean square), which misses our bar of 0.6, though an absorption also has the attraction that these leave out. The error in a change was 1.2 eV, against 2.1 for predicting none. HSE06's thermodynamic levels in two silicate glasses failed against redox potentials in melts: under 80% of pairs were in order, and changes were worse than predicting none. A melt compensates each charge and these cells don't, and the errors follow the defect's charge, by about 1 eV for each unit.", "definitions": "A level is the Fermi level at which two relaxed charges are equal in energy, whatever barrier lies between them. A vertical level keeps the atoms of its first charge, and has no attraction between electron and hole. Each method's edges are its own highest filled and lowest empty levels of the same cell with nothing added. They can be tail states, and they and the film's own traps can lie on the miscoordinated atoms that a fast quench leaves. U is the level at which a charge gains an electron less that at which it loses one. A carrier counts as spread if under about half of it lies in a sphere of 15 atoms' volume. So small a cell can't hold a shallow, hydrogen-like state. A state with no unpaired electron is spin-restricted. Each method has its own state of each charge, which is the lowest that it found, except that one with a spread carrier has to be 0.7 eV lower to count. Charges that weren't tried can be lower, as the film itself can trap further carriers. A bond is any contact within 0.45 Å of the covalent radii's sum that no third atom bridges at over 80°. An atom's spin or share is that in its Voronoi cell.", "charges_tried": ["+2", "+1", "0"], "site": "3 of 6", "the_host_cells_atoms_by_number_of_bonds_in_r2scan": {"Hf": {"5": 1, "6": 13, "7": 21, "8": 1}, "O": {"2": 1, "3": 49, "4": 21, "5": 1}}, "structure_before_relaxing_made_from_the_r2scan_host": {"lattice_angstrom": [[10.938, -0.028, -0.03], [-0.025, 11.198, -0.152], [-0.032, -0.155, 10.97]], "positions_angstrom": {"Hf1": [6.68, 6.66, 3.52], "Hf2": [5.98, 1.16, 1.39], "Hf3": [10.53, 9.28, 6.73], "Hf4": [8.79, 0.35, 9.76], "Hf5": [5.12, 8.15, 1.07], "Hf6": [5.06, 5.29, 9.14], "Hf7": [2.03, 9.23, 1.51], "Hf8": [10.78, 1.2, 7.3], "Hf9": [0.88, 11.02, 4.26], "Hf10": [2.1, 4.07, 8.31], "Hf11": [7.64, 8.37, 9.2], "Hf12": [6.44, 10.15, 6.79], "Hf13": [2.28, 2.23, 1.56], "Hf14": [10.41, 8.07, 0.11], "Hf15": [1.04, 5.84, 5.53], "Hf16": [5.57, 2.1, 8.78], "Hf17": [10.15, 6.3, 8.27], "Hf18": [4.31, 5.18, 5.21], "Hf19": [4.87, 4.41, 1.29], "Hf20": [6.79, 6.37, 6.71], "Hf21": [10.22, 4.42, 2.96], "Hf22": [9.7, 7.99, 3.35], "Hf23": [2.2, 5.89, 10.92], "Hf24": [1.15, -0.02, 10.28], "Hf25": [4.48, 10.11, 9.85], "Hf26": [7.17, 3.62, 3.73], "Hf27": [3.73, 8.35, 4.34], "Hf28": [1.99, 2.65, 5.27], "Hf29": [8.8, 1.16, 4.87], "Hf30": [8.14, 5.59, 0.51], "Hf31": [3.17, 10.43, 6.83], "Hf32": [6.45, 10.24, 3.34], "Hf33": [9.12, 10.87, 1.59], "Hf34": [5.0, 1.33, 5.14], "Hf35": [8.44, 3.49, 8.12], "Hf36": [10.64, 3.07, 10.77], "O37": [4.13, 3.11, 4.81], "O38": [10.12, 0.3, 3.44], "O39": [2.72, 10.81, 8.86], "O40": [5.93, 8.7, 10.24], "O41": [3.45, 8.84, 10.97], "O42": [2.77, 8.72, 6.07], "O43": [6.44, 3.84, 8.11], "O44": [6.55, 6.6, 8.76], "O45": [6.88, 2.2, 5.1], "O46": [9.47, 10.98, 6.2], "O47": [2.85, 4.48, 1.15], "O48": [9.28, 4.02, 1.08], "O49": [10.67, 6.25, 3.95], "O50": [9.57, 6.83, 1.56], "O51": [7.49, 10.39, 8.51], "O52": [5.23, 0.78, 10.31], "O53": [7.72, 0.53, 11.42], "O54": [2.3, 9.81, 3.5], "O55": [0.19, 7.32, 6.65], "O56": [2.79, 6.46, 4.64], "O57": [10.61, 10.83, 8.56], "O58": [3.47, 7.97, 2.3], "O59": [5.57, 10.28, 1.34], "O60": [8.95, 9.64, -0.3], "O61": [5.37, 0.91, 7.2], "O62": [8.14, 7.46, 4.57], "O63": [7.1, 8.33, 7.02], "O64": [10.7, 9.17, 4.68], "O65": [1.09, 4.36, 10.06], "O66": [9.1, 3.02, 3.86], "O67": [0.47, 6.8, 9.77], "O68": [8.19, 9.33, 2.62], "O69": [4.89, 10.07, 5.2], "O70": [5.29, 7.09, 5.11], "O71": [1.27, 7.32, 1.15], "O72": [0.41, 4.92, 7.39], "O73": [1.51, 1.97, 10.61], "O74": [8.54, 5.43, 7.22], "O75": [4.37, 6.29, 0.14], "O76": [7.69, 0.67, 2.88], "O77": [10.01, 2.09, 9.04], "O78": [4.01, 3.38, 8.98], "O79": [9.32, 4.5, 9.63], "O80": [0.77, 4.07, 4.46], "O81": [5.13, 5.16, 3.13], "O82": [9.46, 8.28, 8.15], "O83": [4.26, 2.41, 1.27], "O84": [7.54, 1.86, 9.11], "O85": [6.68, 6.8, 1.4], "O86": [0.9, 9.48, -0.3], "O87": [7.26, 10.9, 5.1], "O88": [6.61, 5.03, 5.09], "O89": [9.15, 2.34, 6.62], "O90": [2.61, 4.49, 6.27], "O91": [5.66, 8.41, 3.12], "O92": [1.95, 1.58, 3.46], "O93": [3.05, 0.81, 5.67], "O94": [2.23, 11.33, 0.97], "O95": [5.2, 0.71, 3.31], "O96": [0.23, 1.56, 5.35], "O97": [3.02, 5.78, 8.99], "O98": [1.09, 10.68, 6.47], "O99": [4.92, 5.58, 7.08], "O100": [10.31, 0.84, 0.31], "O101": [0.56, 3.38, 1.78], "O102": [10.72, 9.29, 1.93], "O103": [6.3, 4.62, -0.23], "O104": [8.11, 5.24, 2.87], "O105": [4.79, 9.66, 7.92], "O106": [6.48, 3.09, 1.97], "O107": [8.74, 6.89, 10.13], "O108": [1.59, 2.31, 7.4]}}, "gap_in_hse06_ev": 5.76, "gap_in_r2scan_ev": 4.62, "levels": [{"charges": "+2/+1", "above_valence_edge_in_hse06_ev": 1.2, "below_conduction_edge_in_hse06_ev": 4.56, "above_valence_edge_in_r2scan_ev": 0.21}, {"charges": "+1/0", "above_valence_edge_in_hse06_ev": 0.86, "below_conduction_edge_in_hse06_ev": 4.89, "above_valence_edge_in_r2scan_ev": 0.22}, {"charges": "+2/0", "above_valence_edge_in_hse06_ev": 1.03, "below_conduction_edge_in_hse06_ev": 4.73, "above_valence_edge_in_r2scan_ev": 0.22}], "vertical_levels": [{"from_charge": "+2", "to_charge": "+1", "above_valence_edge_in_hse06_ev": 5.32, "below_conduction_edge_in_hse06_ev": 0.44}, {"from_charge": "+1", "to_charge": "0", "above_valence_edge_in_hse06_ev": 2.46, "below_conduction_edge_in_hse06_ev": 3.3}], "u_by_charge_in_hse06_ev": {"+1": -0.33}, "states_in_hse06": [{"charge": "+2", "unpaired_electrons": 0, "carriers": "bound", "lowest_of_the_charges_tried_at_fermi_levels": "below 1.03 eV", "correction_included_in_hse06_ev": 0.32, "new_bonds_between_anions": ["O40–O59 at 1.46 Å"], "trapped_pairs": [{"what": "two holes, in a new bond", "mainly_on": [{"atom": "O40", "bonds": "O at 1.46, Hf at 2.22, Hf at 2.26, Hf at 2.32 Å"}, {"atom": "O59", "bonds": "O at 1.46, Hf at 2.22, Hf at 2.36, Hf at 2.44 Å"}]}], "unpaired_electrons_tried_in_either_method": [0], "starts": {"HSE06": 2, "r²SCAN": 15}, "largest_force_ev_per_angstrom": 0.034, "relaxed_positions_of_atoms_that_moved_over_0.15_angstrom": {"Hf5": [5.01, 7.92, 1.07], "Hf13": [2.31, 2.44, 1.56], "Hf25": [4.11, 10.26, 10.03], "Hf32": [6.7, 10.11, 3.48], "Hf34": [4.96, 1.2, 4.99], "O39": [2.59, 10.91, 8.79], "O40": [5.97, 9.11, 10.59], "O41": [3.44, 8.52, 10.87], "O44": [6.39, 6.77, 8.91], "O45": [6.82, 2.1, 4.98], "O59": [5.66, 10.02, 0.82], "O62": [8.11, 7.67, 4.49], "O68": [8.25, 9.28, 2.48], "O93": [3.0, 0.74, 5.53], "O94": [2.68, 11.08, 0.56], "O95": [5.27, 0.34, 3.14], "O105": [4.72, 9.78, 8.09]}}, {"charge": "+1", "unpaired_electrons": 1, "carriers": "bound", "correction_included_in_hse06_ev": 0.09, "atoms_with_most_spin": [{"atom": "O59", "spin": 0.66, "bonds": "Hf at 2.22, Hf at 2.27, Hf at 2.46, Hf at 2.49 Å"}, {"atom": "O40", "spin": 0.29, "bonds": "Hf at 2.10, Hf at 2.12, Hf at 2.13 Å"}], "other_minima": [{"uncorrected_energy_over_this_in_hse06_ev": 0.2, "unpaired_electrons": 1}, {"uncorrected_energy_over_this_in_hse06_ev": 0.26, "unpaired_electrons": 1}], "unpaired_electrons_tried_in_either_method": [1], "starts": {"HSE06": 6, "r²SCAN": 8}, "largest_force_ev_per_angstrom": 0.031, "relaxed_positions_of_atoms_that_moved_over_0.15_angstrom": {"Hf32": [6.59, 10.18, 3.4], "O40": [5.98, 8.84, 10.39], "O59": [5.52, 10.25, 1.15], "O95": [5.22, 0.51, 3.22]}}, {"charge": "0", "unpaired_electrons": 0, "lowest_of_the_charges_tried_at_fermi_levels": "above 1.03 eV", "unpaired_electrons_tried_in_either_method": [0], "starts": {"HSE06": 2, "r²SCAN": 3}, "largest_force_ev_per_angstrom": 0.016}]}